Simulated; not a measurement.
{"formula": "LiAsF6", "space_group": "R-3", "property": "point defect", "of": {"defect": "As on Li's site"}, "method": {"name": "r²SCAN supercell at one k-point, searched from several starting structures in PBEsol, corrected for its size, and set against HSE06's band edges", "program": "VASP 6.6.1, with our DFT code for the band edges and the permittivity, and pydefect 0.10.1 for the correction"}, "notes": ["Charges from +4 to −2 were calculated, in a supercell of 64 atoms whose images lie 9.9 Å apart. There, at one mean-value k-point, away from Γ, VASP relaxed 28 defect structures with PBEsol, and then, with r²SCAN, the best at each charge that the defect held. A relaxation stops, often at its first step in the second functional, once it is predicted to gain under 4 meV more in the first or 8 meV in the second, and that gain is counted. One that runs out of steps may have up to 50 meV left. The size correction (after Kumagai and Oba) uses a static permittivity of 4.9 to 5.4 by axis.", "The remaining notes are on the crystal's structure and ground state.", "The gap of a halide in r²SCAN is typically 25 to 35% too narrow, by our tests."], "caution": "Some of these results are doubtful; see the notes after them.", "values": {"host_band_gap_eV": 8.38, "stable_charges": [2, 0, -1, -2], "further_charges_may_be_stable": true, "transition_levels": [{"charges": "+2/0", "above_valence_band_eV": 4.69, "below_conduction_band_eV": 3.68}, {"charges": "0/-1", "above_valence_band_eV": 6.06, "below_conduction_band_eV": 2.32}, {"charges": "-1/-2", "above_valence_band_eV": 6.32, "below_conduction_band_eV": 2.05}], "formation_energy_with_fermi_level_at_valence_band_top_eV": {"+2": -5.67, "+1": -0.71, "0": 3.71, "-1": 9.77, "-2": 16.09}, "formation_energy_with_fermi_level_in_mid_gap_eV": 2.7, "growth_for_these_energies": {"favours_the_defect": "most", "chemical_potentials_from_elements_at_0_K_eV": {"As": -2.62, "Li": -5.16}, "in_equilibrium_with": ["solid AsF₃ from the Materials Project"]}, "opposite_growth": {"chemical_potentials_from_elements_at_0_K_eV": {"As": -8.91, "Li": -5.25}, "in_equilibrium_with": ["F₂ gas at 1000 K and 1 bar", "solid LiF from the Materials Project"], "adds_to_formation_energy_eV": 6.2}, "unpaired_electrons": {"+2": 0, "0": 0, "-1": 1, "-2": 0}, "capture_of_a_carrier": {"charge_before": 0, "captures": "hole", "zero_phonon_line_eV": 4.42, "relaxation_energy_eV": 2.07, "mean_phonon_energy_meV": 44, "huang_rhys_factor": null, "classical_barrier_to_nonradiative_capture_eV": 0.67, "emission_peak_if_radiative_eV": 2.35, "emission_width_at_300_K_eV": 0.85}}, "structure": {"cell": {"a": 4.943, "c": 13.069}, "sites": [["Li", "3a", 0, 0, 0], ["As", "3b", 0, 0, 0.5], ["F", "18f", 0.0289, 0.4009, 0.2435]], "relaxed_in": "r²SCAN", "starting_structure": "a calculated one from the Materials Project"}, "ground_state": {"method": "r²SCAN", "program": "our DFT code", "energy_above_hull_meV_per_atom": 0, "magnetic_order": "none"}, "repeats": [{"of": "the study of a defect", "report": ["Where the record gives no value, any figure that this repeat has for it isn't a value either.", "With r²SCAN, our DFT code recomputed the charge states that are stable or nearly so, on VASP's structures, with its own PAW files and elemental energies. The conditions of growth, the permittivity and HSE06's shift of the band edges weren't recomputed. Our DFT code's orbitals weren't examined, so VASP's runs decide which states count, and which of them move with a band edge. VASP's values are in brackets. Counting from the valence-band top, it has (+4/+2) at 2.13 eV (1.94 eV); (+2/0) at 4.69 eV (4.69 eV); (0/−1) at 6.13 eV (6.06 eV); (−1/−2) at 6.36 eV (6.32 eV). The defect's formation energy in mid-gap is 2.68 eV (2.70 eV), and its emission peaks at 2.39 eV (2.35 eV). The band is 0.84 eV wide (0.85 eV) at 300 K, but that keeps the phonons' energy from VASP's forces. The light is that of the transition that was picked from VASP's levels, and its relaxation is 2.00 eV (2.07 eV).", "The repeat doesn't remove any doubt that the notes give."], "run_times": {"this_calculation": ["Our DFT code, r²SCAN single point, 9 runs (64 atoms, 1 k-point): from 15 s (charged cell) to 42 s (spin-polarised, charged cell) on 4 vCPUs (Intel Xeon), summing to 4.2 min.", "pydefect, finite-size charge corrections, 7 runs: 2 s each on 4 vCPUs (AMD EPYC), summing to 14 s.", "Our DFT code, r²SCAN single point with band energies (8 atoms, 6×6×6 k-mesh, bands at 26 k-points): 11 s on 4 vCPUs (Intel Xeon).", "Together these used 18 vCPU-minutes."]}}], "notes_on_the_results": {"notes": ["Aligned by the mean electrostatic potential, HSE06's valence-band top lies 1.18 eV below r²SCAN's, and its conduction-band bottom 0.56 eV above r²SCAN's, whose gap is 6.64 eV with the supercell's settings. Unless it is said below, a deep level stays put while those edges move, so its depth changes by that edge's shift.", "The level (+2/0) takes more than one electron at once (negative U), and there the charge +1 lies 0.27 eV higher.", "At a charge of +4, it has 6 F at 1.75 Å, where Li had 6 F at 2.02 Å. At a charge of +2, it has 6 F at 2.04 to 2.08 Å, where Li had 6 F at 2.02 Å. At a charge of 0, it has 2 F at 1.71 to 2.20 Å, where Li had 6 F at 2.02 Å (of which 4 F are now 2.39 to 3.05 Å away), and lies 1.0 Å off the site, and one F atom has moved 1.5 Å off its site. At a charge of −1, with one unpaired electron and 39% of the atoms' spin on one As, it has 2 F at 1.74 to 1.77 Å, where Li had 6 F at 2.02 Å (of which 4 F are now 2.54 to 3.18 Å away), and lies 1.2 Å off the site, and 2 F atoms have moved 1.1 to 1.5 Å off their sites. At a charge of −2, it has 2 F at 1.75 Å, where Li had 6 F at 2.02 Å (of which 4 F are now 2.49 to 3.17 Å away), and lies 1.2 Å off the site, and 2 F atoms have moved 1.4 to 1.5 Å off their sites.", "At a charge of 0 the defect can capture a hole from the valence-band top, which frees 4.42 eV. The atoms then move, by 11.9 amu^½ Å in mass-weighted distance, and give 2.07 eV to phonons, so the emission peaks at 2.35 eV. Of that relaxation, 0.57 eV is the correction for the cell's size, mostly for the ions' polarisation beyond it. The motion and its forces are only those within the cell. By the forces that set off that motion, the phonons' mean energy is 44 meV, and so the Huang–Rhys factor is 47. That makes the band 0.71 eV wide at half its height in the cold, and 0.85 eV at 300 K. The two states' parabolas cross 0.67 eV up, which is the classical barrier to capture without light. Any error in HSE06's gap passes into these energies. This capture is at the level (+1/0), 4.42 eV above the valence-band top and 3.96 eV below the conduction-band bottom. That isn't among the levels above, since the state at a charge of +1 misses being stable by 0.27 eV where it comes nearest. In that state, with one unpaired electron and 37% of the atoms' spin on one As, it has 5 F at 1.72 to 2.15 Å, where Li had 6 F at 2.02 Å (of which 1 F is now 2.34 Å away). Stiff modes rule the phonons' mean energy, and far softer ones the atoms' motion, so that Huang–Rhys factor can't be trusted. The hole is taken from its band's edge, though by this method it first traps itself in this crystal, by 1.85 eV, which would lower the zero-phonon line by as much. In our tests in GaN, this method's emission peaks were 0.15 to 0.9 eV too low.", "At a charge of +4, but for the move of the valence-band top to HSE06's, holes are bound hardly more deeply than in the perfect crystal, if at all, and may lie on the host. So that charge isn't counted. Whether a charge more positive than +2 is stable isn't known, since that turns on an energy that this method can't give.", "These numbers aren't settled, and are only for information. With the Fermi level at the valence-band top, the formation energy came out at −9.55 eV at a charge of +4 and −6.79 eV at +3. Counted from the valence-band top, the runs put the level (+4/+2) at 1.94 eV.", "F₂ is taken as no richer than at 1000 K and 1 bar, and all else is at 0 K. With the Fermi level less than 2.84 eV above the valence-band top, or less than 0.33 eV below the conduction-band bottom, its energy is below zero, so it would form until it had pushed the Fermi level back.", "The size correction reaches 1.9 eV, so the energy at a charge of +2 is less sure. By this method, the last electron at a charge of −2 is bound hardly more deeply, if at all, than one that traps itself in the perfect crystal, which gains 1.91 eV with its self-interaction avoided. So it may belong or pass to the host, and that charge may not be stable. Only the nearest neighbours are listed, so longer bonds may be left out. HSE06 often makes so wide a gap too narrow, by a few tenths of an eV or, in the widest, by over 2 eV, so levels may lie further from one edge or both than is given, and one just inside the true gap may be missed. The edges' error also passes into the formation energies of charged states, and of those with a shallow or localised carrier."], "on_the_method": {"known_error": "This sort of defect wasn't checked systematically, but donors' levels deeper than 0.1 eV were 0.4 eV from measured ones on average, and anion vacancies' 0.6 eV; formation energies were 0.5 eV off for Schottky and Frenkel pairs, nearly all in halides, and a like calculation of neutral oxygen vacancies was 0.8 eV off."}}, "run_times": {"this_property": ["Our DFT code, r²SCAN single point (8 atoms, 100 k-points): 5 s on 4 vCPUs (Intel Xeon).", "Our DFT code, HSE06 single point with band energies (8 atoms, 4×4×4 k-mesh, bands at 2 k-points): 12 s on 16 vCPUs (Intel Xeon).", "Our DFT code, r²SCAN single point with band energies (8 atoms, 6×6×6 k-mesh, bands at 4 k-points): 7 s on 4 vCPUs (Intel Xeon).", "Our DFT code, r²SCAN DFPT Γ-point phonons, permittivity and Born charges with their ground state (8 atoms, 100 k-points, further k-points of its own for the field's response): 9 s on 16 vCPUs (AMD EPYC).", "pydefect, finite-size charge corrections, 29 runs: 1 to 3 s each on 4 vCPUs (AMD EPYC), summing to 69 s.", "Its runs, timed or not, include those on the perfect crystal, and any on an element, but not those behind its hull of competing phases."]}}